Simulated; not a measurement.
{"formula": "W2Co5Rh", "space_group": "Amm2", "property": "Bader charges", "method": {"name": "r²SCAN, with Bader's analysis of the density", "program": "our DFT code", "known_error": "In our tests on over 100 crystals, our DFT code's and VASP's mean charges of an element differed by 0.01 e in the median, and by about 0.3 e at most, in perchlorates, where our DFT code's match a calculation with all the electrons."}, "notes": ["A Bader charge is not an oxidation state: in a salt it's usually smaller, and in an alloy it also counts how the atoms share the space.", "Our own script averages the atoms' charges, and gives any maximum of the density on a bond between two like atoms of a non-metal or metalloid to those atoms.", "Electrons between the atoms, as in an electride, count as an atom's unless the density has a maximum there.", "The values leave out spin–orbit coupling.", "The remaining notes are on the crystal's structure and ground state.", "r²SCAN puts the magnetic metals Cr, Fe and Co too low in energy beside many of their compounds, so one that has been made can seem unstable, most of all where that element is among its competing phases.", "r²SCAN can give a metal moments that are too large, or that the real one lacks, and can choose the wrong order."], "values": {"mean_charges_e": {"W": 0.78, "Co": -0.17, "Rh": -0.72}, "mean_basin_volumes_Å3": {"W": 13.5, "Co": 10.9, "Rh": 14.6}}, "structure": {"cell": {"a": 4.174, "b": 5.22, "c": 8.832}, "sites": [["W", "2a", 0, 0, 0], ["W", "2b", 0.5, 0, 0.3287], ["Co", "2a", 0, 0, 0.4997], ["Co", "4d", 0, 0.2471, 0.2414], ["Co", "4e", 0.5, 0.2464, 0.5796], ["Rh", "2b", 0.5, 0, 0.8228]], "relaxed_in": "r²SCAN", "starting_structure": "a calculated one from the Open Quantum Materials Database"}, "ground_state": {"method": "r²SCAN", "program": "our DFT code", "energy_above_hull_meV_per_atom": 96, "magnetic_order": "antiferromagnetic"}, "run_times": {"this_property": ["Our DFT code, r²SCAN single point with Bader charges (16 atoms, 480 k-points, spin-polarised): 97 s on 16 vCPUs (AMD EPYC)."]}}